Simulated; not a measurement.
{"formula": "Ba2ScNpO6", "space_group": "Fm-3m", "property": "magnetic ordering temperature, exchange couplings and magnons", "method": {"name": "r²SCAN+U (U = 1 eV on Np) fit to collinear orders' energies, with a classical Monte Carlo", "program": "The DFT code and UppASD 6.0.2", "known_error": "Our tests had too few crystals with such spins to give its error."}, "notes": ["The couplings are from the energies of collinear orders, with the relaxed crystal held. 10 runs were made, in cells of up to 40 atoms. The k-meshes have 16 to 36 points. The order's distortion, which is averaged out of the structure, is left out of these runs too. It lowers the calculated order, so the model can understate that order's stability and its ordering temperature.", "The Curie–Weiss temperature is much rougher than an ordering temperature, and can have the wrong sign where couplings compete.", "With the same couplings, quantum spins S would have mean-field and Curie–Weiss temperatures (S + 1)/S times as large as these classical ones.", "With a U the couplings and magnons may still be too strong. Classical spins order too low, which can hide that in the temperature.", "The remaining notes are on the crystal's structure and ground state.", "The ground state's moments on neptunium are the spins alone, without the orbital moments that spin–orbit coupling brings. The real moments on neptunium, and their order, may be quite different, or they may vanish.", "With spin–orbit coupling a gap in r²SCAN+U is usually too narrow, so it needn't be nearer the real one than the gap without.", "r²SCAN+U can choose the wrong magnetic order, or give one to a crystal that really has none."], "caution": "Some of these results are doubtful; see the notes after them.", "values": {"neel_temperature_K": null}, "structure": {"cell": {"a": 8.491}, "sites": [["Ba", "8c", 0.25, 0.25, 0.25], ["Sc", "4a", 0, 0, 0], ["Np", "4b", 0.5, 0.5, 0.5], ["O", "24e", 0.2483, 0, 0]], "relaxed_in": "r²SCAN+U (U = 1 eV on Np)", "starting_structure": "a guess, made by putting other elements into another crystal's structure, and relaxing or resizing it with learned potentials"}, "ground_state": {"method": "r²SCAN+U", "program": "dft", "energy_above_hull_meV_per_atom": 0, "magnetic_order": "antiferromagnetic"}, "notes_on_the_results": {"notes": ["The fit is too poor for any of the figures below to be given as a value. Such a misfit comes from couplings of more than two spins, from orbitals that are filled differently in different orders, or from longer couplings than could be fitted.", "They are fitted to E = −Σ J e·e over pairs of unit vectors, so a positive J favours parallel spins. There are 2 couplings, out to 8.5 Å, which take in those of longer bonds. Of the couplings, 1 is too small to tell from none, and taken as none. The fit misses the energies by 0.26 meV per spin, where those energies span 1.3 meV per spin. The spins are Np 2.0 μB, by the orders' net moments. Spin–orbit coupling is left out, and the functional describes the f moments of Np badly, so what follows may be far from the truth.", "The chief couplings in meV, each with the first atom's number of such neighbours and how their spins lie: Np–Np −0.13 (6 at 8.49 Å, opposed).", "All of one atom's couplings add up to: Np +0.80 meV. In such a sum each counts as positive where it favours this order. In the model, parallel spins lie 0.80 meV per spin above this order, with the structure held.", "In the model this order is stable against every small turn, so no spiral, canting or other order lies lower.", "In a classical Monte Carlo (UppASD) it orders at 2.3 K, against 3.1 K in mean field. The order's stiffness depends on distant couplings, which stand in for all longer ones, so the Monte Carlo's figure is rough. The Curie–Weiss temperature is −3.1 K for these classical spins.", "Magnons, by UppASD's linear spin-wave theory without anisotropy: their band is 0.80 meV wide, and long waves travel at 0.60 km/s. But the long waves depend too much on distant couplings for that to be given as a value.", "The remaining notes are on the crystal's structure and ground state.", "An order of the f orbitals strains the crystal by up to 0.4% and shifts atoms by up to 0.01 Å, which is averaged out in the structure that is given."]}, "run_times": {"this_property": ["r²SCAN+U single point, 6 runs (spin-polarised): from 51 s (20 atoms, 32 k-points) to 3.9 min (40 atoms, 16 k-points) on 4 vCPUs (Intel Xeon), summing to 11 min.", "r²SCAN+U single point, 4 runs (40 atoms, 16 k-points, spin-polarised): 25 to 71 s each on 16 vCPUs (Intel Xeon), summing to 3.4 min.", "UppASD, classical Heisenberg Monte Carlo temperature scan with the model's ground state and spin waves (2 spins and 6 couplings per cell, supercells of some thousands of spins): 20 s on 16 vCPUs (AMD EPYC).", "Together these used 1.7 vCPU-hours."]}}